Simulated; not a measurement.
{"formula": "Ca2Pt8Si", "space_group": "Amm2", "property": "relaxed structure and formation energy", "method": {"name": "r²SCAN", "program": "our DFT code", "known_error": "On alloys and other crystals with few anions or none in our tests, it missed measured formation enthalpies by 0.05 eV per atom and volumes by 1.5% on average. Its competing phases and elements may have used any of our builds. Put on one zero, their energies agreed within 0.13 meV per atom in nine of ten, but about one magnetic run in fifty ended in another state."}, "notes": ["A learned potential took the relaxation's first steps, and DFT finished it. No distortion of lower symmetry was looked for, except any that an order of spins or orbitals brings, so the crystal may be unstable against one.", "The values with spin–orbit coupling rest on a further run, with no atom moved. All the others leave it out. In our tests on six compounds, our DFT code and VASP differed by 0.01 eV per atom on average in the coupling's effect on the formation energy.", "The hull is built from a list of measured and predicted phases of these elements, in the same method. Most of those were relaxed by a learned potential and then loosely by DFT, which in a few left the potential's cell as it was.", "In our tests the cohesive energies of 22 transition metals missed by 0.4 eV per atom on average, and a compound carries its elements' errors in proportion.", "The states at the Fermi level are averaged over about 0.1 eV.", "A label such as Pt1 counts that element's sites, in the structure's order.", "The formation energy is relative to fcc Ca, fcc Pt and diamond Si.", "Our list of phases has no other structure of this formula, so none was compared."], "values": {"formation_energy_eV_per_atom": -0.777, "energy_above_hull_meV_per_atom": 32, "cohesive_energy_eV_per_atom": 5.71, "band_gap_eV": 0.0, "states_at_fermi_level_per_eV_per_atom": 0.43, "unenhanced_sommerfeld_coefficient_mJ_per_K2_per_mol_of_atoms": 1.02, "density_g_per_cm3": 13.88, "volume_Å3_per_atom": 18.15, "magnetic_order": "none", "formation_energy_with_spin_orbit_eV_per_atom": -0.743, "band_gap_with_spin_orbit_eV": 0.0, "states_at_fermi_level_with_spin_orbit_per_eV_per_atom": 0.46, "dimensions_of_bonding": 3, "is_polar": true, "nearest_neighbours_Å": {"Pt–Si": 2.23, "Pt–Pt": 2.64, "Ca–Pt": 3.03}, "neighbours": {"Ca": "15 Pt at 3.03 to 3.47 Å and 2 Si at 3.31 Å", "Pt1": "2 Si at 2.45 Å (120° apart), 6 Pt (4 at 2.86 and 2 at 2.88 Å) and 4 Ca (2 at 3.39 and 2 at 3.47 Å)", "Pt2": "1 Si at 2.23 Å, 4 Pt (2 at 2.72 and 2 at 2.88 Å) and 4 Ca at 3.09 Å", "Pt3": "8 Pt (2 at 2.64, 4 at 2.65 and 2 at 3.20 Å) and 3 Ca (1 at 3.03, 1 at 3.06 and 1 at 3.11 Å)", "Pt4": "1 Si at 2.31 Å, 7 Pt at 2.64 to 2.86 Å and 4 Ca (2 at 3.43 and 2 at 3.45 Å)", "Pt5": "8 Pt at 2.65 to 2.80 Å and 4 Ca at 3.37 Å [distorted icosahedron]", "Si": "5 Pt (1 at 2.23, 2 at 2.31 and 2 at 2.45 Å) and 4 Ca at 3.31 Å [1 more Pt at 3.18 Å]"}, "lowest_mixture_of_other_formulas": [{"formula": "CaPt3", "space_group": "R-3m", "share_of_atoms": 0.727, "formation_energy_eV_per_atom": -0.824, "structure_is_by_analogy": true}, {"formula": "Pt2Si", "space_group": "I4/mmm", "share_of_atoms": 0.273, "formation_energy_eV_per_atom": -0.769, "structure_is_from": "the Materials Project"}], "energy_above_that_mixture_meV_per_atom": 32}, "structure": {"cell": {"a": 4.231, "b": 17.446, "c": 5.41}, "sites": [["Ca", "4d", 0, 0.1209, 0], ["Pt", "2a", 0, 0, 0.4911], ["Pt", "2b", 0.5, 0, 0.8518], ["Pt", "4d", 0, 0.2008, 0.503], ["Pt", "4e", 0.5, 0.1106, 0.4983], ["Pt", "4e", 0.5, 0.2495, 0.2523], ["Si", "2b", 0.5, 0, 0.2635]], "relaxed_in": "r²SCAN", "before_relaxation": {"source": "a calculated one, made by putting other elements into a structure from the Materials Project or the Crystallography Open Database and relaxing it with the learned potential PET-OMat", "space_group": "Amm2", "cell": {"a": 4.269, "b": 17.559, "c": 5.445}, "sites": [["Ca", "4d", 0, 0.1213, 0], ["Pt", "2a", 0, 0, 0.4946], ["Pt", "2b", 0.5, 0, 0.8555], ["Pt", "4d", 0, 0.2008, 0.503], ["Pt", "4e", 0.5, 0.1109, 0.5035], ["Pt", "4e", 0.5, 0.249, 0.2511], ["Si", "2b", 0.5, 0, 0.2686]]}}, "repeats": [{"of": "relaxation and ground state", "report": ["VASP relaxed Ca₂Pt₈Si again in r²SCAN, from our DFT code's structure but with its own starting spins, with VASP's own PAW files and energies of the elements. Our DFT code's values are in brackets.", "It has space group Amm2, with a = 4.239 Å (4.231 Å), b = 17.443 Å (17.446 Å), c = 5.395 Å (5.410 Å), and no atom shifted by more than 0.007 Å within the cell.", "Formation energy: −0.779 eV per atom (−0.777).", "Volume: 18.13 Å³ per atom (18.15).", "Gap: 0.00 eV (0.00)."], "run_times": {"this_calculation": ["The learned potential PET-OMat, finite-difference Hessian to precondition DFT's relaxation, 2 runs (11 atoms): 8 to 9 s each on 4 vCPUs (AMD EPYC)."]}}], "notes_on_the_results": {"notes": ["No lower state came from starting with parallel spins."]}, "run_times": {"relaxation_and_ground_state": ["The learned potential PET-MAD, first guess at the structure, which DFT may not use (11 atoms): 10 s on 4 vCPUs (AMD EPYC).", "Our DFT code, r²SCAN single point, 5 runs (11 atoms): from 16 s (168 k-points, light settings) to 51 s (432 k-points) on 4 vCPUs (AMD EPYC), summing to 2.5 min.", "Our DFT code, r²SCAN relaxation, 2 runs (11 atoms): 16 s (224 k-points, 5 steps) and 20 s (432 k-points, 4 steps) on 16 vCPUs (AMD EPYC).", "Our DFT code, r²SCAN single point with band energies (11 atoms, 240 k-points, bands at 202 k-points): 31 s on 16 vCPUs (AMD EPYC).", "Our DFT code, r²SCAN single point with density of states (11 atoms, 96 k-points, 768-point k-mesh for the density of states): 17 s on 16 vCPUs (AMD EPYC).", "Our DFT code, r²SCAN+SOC single point with density of states (11 atoms, 96 k-points, 768-point k-mesh for the density of states): 48 s on 16 vCPUs (AMD EPYC).", "Together these used 46 vCPU-minutes."]}}